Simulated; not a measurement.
{"formula": "CaTi2Pt2", "space_group": "I4/mmm", "property": "plasma frequency and Fermi velocity", "method": {"name": "r²SCAN", "program": "The DFT code and BoltzTraP2 26.3.1", "known_error": "In our tests on 28 metals, its plasma frequencies missed the measured ones by 13% in the median and were mostly too high, most of all in the magnets Fe and FeSn, at 1.7 and 2.6 times the measured."}, "notes": ["BoltzTraP2 interpolated the bands from 180 irreducible k-points. The sums over the Fermi surface are at 300 K, without spin–orbit coupling. The plasma frequency is Drude's, unscreened. All electrons are taken to have one mean free path λ, which isn't calculated. Correlations that make electrons heavier are left out."], "structure": {"cell": {"a": 4.369, "c": 10.52}, "sites": [["Ca", "2a", 0, 0, 0], ["Ti", "4d", 0, 0.5, 0.25], ["Pt", "4e", 0, 0, 0.3749]], "relaxed_in": "r²SCAN", "starting_structure": "a calculated one from the Alexandria database"}, "values": {"plasma_frequency_eV": 2.96, "rms_fermi_velocity_1e5_m_per_s": 3.53, "resistivity_times_mean_free_path_1e-16_ohm_m2": 21.7, "lowest_plasma_frequency_eV": 2.78, "highest_plasma_frequency_eV": 3.28, "resistivity_times_mean_free_path_along_best_axis_1e-16_ohm_m2": 16.3, "resistivity_times_mean_free_path_along_worst_axis_1e-16_ohm_m2": 26.0}, "ground_state": {"method": "r²SCAN", "program": "dft", "energy_above_hull_meV_per_atom": 7, "magnetic_order": "none"}, "notes_on_the_results": {"notes": ["The plasma frequency is 2.78 eV in the ab plane and 3.28 along c, with a root mean square of 2.96. On their own k-mesh, these sums have 0.54 states per eV and atom at the Fermi level.", "The resistivity times λ is 26.0 × 10⁻¹⁶ Ω m² in the ab plane and 16.3 along c, with a harmonic mean of 21.7."]}, "run_times": {"this_property": ["r²SCAN single point with band energies, 3 runs (5 atoms, 512 k-points): from 10 s (bands at 89 k-points) to 28 s (bands at 320 k-points) on 4 vCPUs (AMD EPYC), summing to 53 s.", "BoltzTraP2, band interpolation and Boltzmann transport, 2 runs (5 atoms, 4 bands): 3 s (89 irreducible k-points) and 4 s (180 irreducible k-points) on 4 vCPUs (AMD EPYC).", "Together these used 4.0 vCPU-minutes."]}}